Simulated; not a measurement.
{"formula": "GaAlSb2", "space_group": "P-4m2", "property": "a dopant's or impurity's charge states, levels and formation energy", "of": {"defect": "Ni on Ga's site"}, "series": ["Guests on Ga's site in GaAlSb2 (P-4m2)", "Ni on Ga's site in different crystals"], "results": {"r²SCAN+rVV10": {"method": {"name": "r²SCAN+rVV10 supercell at one k-point, searched from several starting structures in PBEsol, corrected for its size, and set against HSE06's band edges, with the energies of the states that are stable or nearly so from a larger supercell of 96 atoms at four k-points", "program": "VASP 6.6.1 for the supercells and the alignment of the band edges, and our DFT code for the host's permittivities, gap in HSE06 and competing phases, with our own scripts for the search, the relaxations and the size correction", "known_error": "As it's run here, against 45 measured levels of 3d metals on a site (19 in Si or Ge), this method was 0.21 eV off on average, or 17% of the gap (101% at worst), and mostly too high, where guessing mid-gap is 24% off. Any that it didn't find in the gap (8) count as at its edge. That missed our pass mark, since it often mistook the change from one guest to another. As it's run here, 30 levels of 3d metals were 0.19 eV from measured ones on average, or 22% of their mean depth, and mostly too high. Any that it didn't find in the gap (1) count as at its edge. The tests of the method as it's run here weren't blind: the calculation, and our rules for which values count, were refined after results on those cases had been seen, though nothing was fitted to them. With earlier builds and no larger supercell, a blind test passed our mark on 28 levels of Ti to Cu, nearly all in tetrahedral semiconductors, whose depths were 0.18 eV from measured ones on average (21% of the mean depth), though both in gaps of over 3.5 eV were 0.8 eV too high. Formation energies were checked only for 8 interstitial 3d metals in Si, and were 0.43 eV (16%) from measured ones on average, and mostly too low.", "formation_energies": "They are VASP's, all raised by 0.03 eV, which is our DFT code's difference from it on single points at a charge of −1, each with its own elements. That is because VASP's PAW files here are lighter."}, "values": {"host_band_gap_in_HSE06_eV": 1.09, "stable_charges": [0, -1, -2], "transition_levels": [{"charges": "0/-1", "above_valence_band_eV": 0.41, "below_conduction_band_eV": 0.68}, {"charges": "-1/-2", "above_valence_band_eV": 1.01, "below_conduction_band_eV": 0.08}], "formation_energy_with_fermi_level_at_valence_band_top_eV": {"+1": 2.19, "0": 2.09, "-1": 2.5, "-2": 3.51, "-3": 5.13}, "formation_energy_with_fermi_level_in_mid_gap_eV": 1.95, "growth_for_these_energies": {"favours_the_defect": "most", "chemical_potentials_from_elements_at_0_K_eV": {"Ni": -0.86, "Ga": -0.41}, "in_equilibrium_with": ["elemental Sb", "solid GaSb from the Materials Project", "solid AlSb from the Materials Project", "solid Ni₃Al₄ from the Materials Project"]}, "unpaired_electrons": {"0": 3, "-1": 2, "-2": 1}, "capture_of_a_carrier": {"charge_before": 0, "captures": "electron", "zero_phonon_line_eV": 0.68, "relaxation_energy_eV": 0.14, "mean_phonon_energy_meV": 18, "huang_rhys_factor": 7.5, "classical_barrier_to_nonradiative_capture_eV": 0.55, "emission_peak_if_radiative_eV": 0.55, "emission_width_at_300_K_eV": 0.2}}, "bader_charges": {"method": "Bader's partition of r²SCAN+rVV10's density in our DFT code, on VASP's structures and spins, in units of e. They are usually much smaller than formal charges.", "by_the_cell's_charge": {"0": {"guest": 0.07, "atom_that_it_replaces": 0.4, "nearest_neighbours": [{"element": "Sb", "count": 4, "mean_charge": -1.03, "in_the_perfect_crystal": -1.12}]}, "−1": {"guest": 0.05, "atom_that_it_replaces": 0.4, "nearest_neighbours": [{"element": "Sb", "count": 4, "mean_charge": -1.09, "in_the_perfect_crystal": -1.12}]}, "−2": {"guest": -0.08, "atom_that_it_replaces": 0.4, "nearest_neighbours": [{"element": "Sb", "count": 4, "mean_charge": -1.11, "in_the_perfect_crystal": -1.12}]}}}, "second_code": {"method": "Our DFT code repeated the stable states in r²SCAN+rVV10 as single points on VASP's structures and spins, with its own PAW files and its own energies of the elements. It then searched each for a lower electronic state, with the spin free and the atoms held. The structures, the band edges, any change in a larger supercell and any hydrogen-like estimate are taken from the first calculation, so those aren't checked.", "levels_above_valence_band": {"(0/−1)": {"VASP_eV": 0.41, "dft_eV": 0.41, "difference_as_percent_of_the_gap": -0.4}, "(−1/−2)": {"VASP_eV": 1.01, "dft_eV": 1.02, "difference_as_percent_of_the_gap": 0.7}}, "formation_energy_from_the_elements_in_mid_gap": {"VASP_eV": 1.48, "dft_eV": 1.51, "difference_as_percent": 2.2}, "search_by_charge": {"0": "It found no state more than 0.05 eV lower.", "−1": "It found no state more than 0.05 eV lower.", "−2": "It found no state more than 0.05 eV lower."}}}, "HSE06": {"method": {"name": "HSE06 supercell at one k-point, with the atoms relaxed from where r²SCAN+rVV10 left them after a search in PBEsol, and corrected for its size, with r²SCAN+rVV10's changes of energy in a larger supercell of 96 atoms at four k-points", "program": "Our DFT code, after the semilocal runs in VASP 6.6.1, with our own scripts for the search, the relaxations and the size correction", "known_error": "As it's run here, against 45 measured levels of 3d metals on a site (19 in Si or Ge), this method was 0.18 eV off on average, or 16% of the gap (101% at worst), where guessing mid-gap is 24% off. Any that it didn't find in the gap (7) count as at its edge. That missed our pass mark, since it often mistook the change from one guest to another. As it's run here, 30 levels of 3d metals were 0.18 eV from measured ones on average, or 21% of their mean depth. Any that it didn't find in the gap (5) count as at its edge. The tests of the method as it's run here weren't blind: the calculation, and our rules for which values count, were refined after results on those cases had been seen, though nothing was fitted to them."}, "values": {"host_band_gap_eV": 1.09, "stable_charges": [0, -1, -2], "transition_levels": [{"charges": "0/-1", "above_valence_band_eV": 0.2, "below_conduction_band_eV": 0.9, "doubt": "Its hole may be widely spread, which in so small a cell makes it too deep"}, {"charges": "-1/-2", "above_valence_band_eV": 0.89, "below_conduction_band_eV": 0.2}], "capture_of_a_carrier": {"check_of_the_relaxation_energy": {"method": "r²SCAN+rVV10 in VASP, on its own structures, corrected for each cell's size", "in_the_first_supercell_at_one_k_point_eV": 0.1, "in_96_atoms_with_four_k_points_eV": 0.1}, "charge_before": -2, "captures": "hole", "zero_phonon_line_eV": 0.89, "relaxation_energy_eV": 0.09, "mean_phonon_energy_meV": 22, "huang_rhys_factor": 4.0, "classical_barrier_to_nonradiative_capture_eV": 1.8, "emission_peak_if_radiative_eV": 0.8, "emission_width_at_300_K_eV": 0.17}}}, "DD-RSH-CAM": {"method": {"name": "DD-RSH-CAM supercell at one k-point, with the atoms relaxed from where r²SCAN+rVV10 left them after a search in PBEsol, and corrected for its size, with r²SCAN+rVV10's changes of energy in a larger supercell of 96 atoms at four k-points", "program": "Our DFT code, after the semilocal runs in VASP 6.6.1, with our own scripts for the search, the relaxations and the size correction", "known_error": "As it's run here, against 42 measured levels of 3d metals on a site (19 in Si or Ge), this method was 0.23 eV off on average, or 19% of the gap (89% at worst), where guessing mid-gap is 24% off. Any that it didn't find in the gap (7) count as at its edge. That missed our pass mark, since it often mistook the change from one guest to another. It gave no value for 3 more. As it's run here, 27 levels of 3d metals were 0.44 eV from measured ones on average, or 51% of their mean depth. We count that as a miss. Any that it didn't find in the gap (7) count as at its edge. It gave no value for 3 more, which may be the harder ones. The tests of the method as it's run here weren't blind: the calculation, and our rules for which values count, were refined after results on those cases had been seen, though nothing was fitted to them."}, "values": {"host_band_gap_eV": 1.16, "stable_charges": [0, -1], "further_charges_may_be_stable": true, "transition_levels": [{"charges": "0/-1", "above_valence_band_eV": null, "below_conduction_band_eV": null}]}}}, "agreement": "The functionals r²SCAN+rVV10, HSE06 and DD-RSH-CAM agree that this defect can turn negative (an acceptor level), but not on its charges: in r²SCAN+rVV10 and HSE06 it is stable at a charge of 0, −1 and −2; in DD-RSH-CAM at 0 and −1. A level counts here however deep it is, and needn't dope the crystal. Further charges may be stable in DD-RSH-CAM. Of the levels that can be compared, (0/−1) differs most: r²SCAN+rVV10 and HSE06 put it 38% and 18% of the way up their gaps, and differ by 20% of the gap. Levels that aren't settled in DD-RSH-CAM are left out of this comparison, and may differ more. These results aren't independent: the hybrids start from r²SCAN+rVV10's structures and spins, or from each other's, and try no other charge, and r²SCAN+rVV10 takes HSE06's band edges. At a charge of 0 their spins differ, with a net moment of 3 μB in r²SCAN+rVV10 and 1 μB in HSE06.", "formation_energy_from_the_elements_in_mid_gap": {"about": "The guest comes from its element at 0 K, and any atom that it replaces returns to its own, so no compound limits their chemical potentials. The Fermi level is in the middle of HSE06's gap, and each method has its own lowest charge there. The elements have r²SCAN's structures and magnetic orders in each method, but for weak moments and moves worth under 0.05 eV, and any change that r²SCAN found in a larger supercell is added in each. Unless it's noted otherwise, the r²SCAN and rev-vdW-DF2 values are VASP's, shifted by our DFT code's difference from it on single points in r²SCAN. The HSE06 value comes from the same code and supercells as its levels, with no dispersion forces. The rev-vdW-DF2 value comes from single points in VASP on r²SCAN's structures and spins, at each charge within 0.5 eV of the lowest in r²SCAN. HSE06's and rev-vdW-DF2's formation energies haven't been checked against measurements. HSE06's value rests on elemental Ni, and a hybrid is poorly suited to a magnetic metal.", "r²SCAN+rVV10": {"program": "VASP, shifted towards our DFT code", "charge": -1, "energy_eV": 1.51}, "HSE06": {"program": "our DFT code", "charge": -1, "energy_eV": 1.04, "by_charge_with_fermi_level_at_valence_band_top_eV": {"0": 1.39, "−1": 1.59, "−2": 2.48}}, "rev-vdW-DF2": {"program": "VASP, shifted towards our DFT code", "charge": -1, "energy_eV": 1.36}, "agreement": {"on_the_sign": "they agree", "spread_eV": 0.47, "spread_as_percent_of_the_mean_size": 36}}, "explaining_quantities": {"about": "These are for the first supercell, and the charges that came out stable, except those whose energy is only an estimate. Each functional relaxes from the last one's structure, and stops once it's predicted to gain under 8 meV more (16 in r²SCAN, after its first step), so distances may be a few hundredths of an Å off its own minimum, or still the last one's. One k-point can split bonds that should be equal, by as much as 6% for a soft centre in a narrow gap, and so a splitting of that size doesn't show a real distortion. A guest's move off its site may be false too. Orbitals are Kohn–Sham ones at the supercell's one k-point, which misses the band edges, and count from that functional's own valence-band top with no correction for the cell's charge, so they aren't transition levels. The nearest atoms needn't all be bonded.", "host_band_edges_on_r²SCAN+rVV10's_structure_with_the_mean_potentials_aligned": {"r²SCAN+rVV10": {"valence_band_top_eV": 0.0, "conduction_band_bottom_eV": 0.73}, "HSE06": {"valence_band_top_eV": -0.23, "conduction_band_bottom_eV": 0.86}}, "host_static_permittivity_in_r²SCAN_principal_values": [13.6, 13.6, 13.6], "r²SCAN+rVV10": {"moments_and_shares": "within VASP's atomic spheres", "nearest_atoms_of_the_replaced_atom_Å": {"Sb": [2.65, 2.65, 2.65, 2.65]}, "by_charge": {"0": {"nearest_atoms_Å": {"Sb": [2.51, 2.52, 2.52, 2.52]}, "guest_off_its_site_Å": 0.08, "largest_move_of_a_host_atom_Å": 0.19, "the_cell's_moment_μB": 3, "moment_on_the_guest_μB": 1.1, "highest_filled_orbital": {"eV": 0.03, "percent_on_the_guest": 12}, "lowest_empty_orbital": {"eV": 0.26, "percent_on_the_guest": 57}}, "-1": {"nearest_atoms_Å": {"Sb": [2.49, 2.49, 2.52, 2.52]}, "guest_off_its_site_Å": 0.1, "largest_move_of_a_host_atom_Å": 0.19, "the_cell's_moment_μB": 2, "moment_on_the_guest_μB": 1.0, "highest_filled_orbital": {"eV": 0.09, "percent_on_the_guest": 13}, "lowest_empty_orbital": {"eV": 0.55, "percent_on_the_guest": 67}}, "-2": {"nearest_atoms_Å": {"Sb": [2.47, 2.47, 2.48, 2.48]}, "guest_off_its_site_Å": 0.05, "largest_move_of_a_host_atom_Å": 0.21, "the_cell's_moment_μB": 1, "moment_on_the_guest_μB": 0.63, "highest_filled_orbital": {"eV": 0.46, "percent_on_the_guest": 68}, "lowest_empty_orbital": {"eV": 1.01, "percent_on_the_guest": 69}}}}, "HSE06": {"moments_and_shares": "Hirshfeld's and Voronoi's, in our DFT code", "nearest_atoms_of_the_replaced_atom_Å": {"Sb": [2.65, 2.65, 2.66, 2.66]}, "by_charge": {"0": {"nearest_atoms_Å": {"Sb": [2.55, 2.56, 2.59, 2.59]}, "guest_off_its_site_Å": 0.12, "largest_move_of_a_host_atom_Å": 0.14, "the_cell's_moment_μB": 1, "moment_on_the_guest_μB": 1.32, "highest_filled_orbital": {"eV": -0.3, "percent_on_the_guest": 7}, "lowest_empty_orbital": {"eV": 0.24, "percent_on_the_guest": 5}}, "-1": {"nearest_atoms_Å": {"Sb": [2.57, 2.57, 2.58, 2.59]}, "guest_off_its_site_Å": 0.13, "largest_move_of_a_host_atom_Å": 0.14, "the_cell's_moment_μB": 2, "moment_on_the_guest_μB": 1.41, "highest_filled_orbital": {"eV": -0.02, "percent_on_the_guest": 4}, "lowest_empty_orbital": {"eV": 1.26, "percent_on_the_guest": 55}}, "-2": {"nearest_atoms_Å": {"Sb": [2.53, 2.53, 2.55, 2.56]}, "guest_off_its_site_Å": 0.08, "largest_move_of_a_host_atom_Å": 0.16, "the_cell's_moment_μB": 1, "moment_on_the_guest_μB": 0.92, "highest_filled_orbital": {"eV": 0.14, "percent_on_the_guest": 29}, "lowest_empty_orbital": {"eV": 1.91, "percent_on_the_guest": 1}}}}, "DD-RSH-CAM": {"moments_and_shares": "Hirshfeld's and Voronoi's, in our DFT code", "nearest_atoms_of_the_replaced_atom_Å": {"Sb": [2.66, 2.66, 2.66, 2.66]}, "by_charge": {"-1": {"is_settled": false, "nearest_atoms_Å": {"Sb": [2.64, 2.64, 2.65, 2.66]}, "guest_off_its_site_Å": 0.11, "largest_move_of_a_host_atom_Å": 0.07, "the_cell's_moment_μB": 2, "moment_on_the_guest_μB": 1.88, "highest_filled_orbital": {"eV": -0.06, "percent_on_the_guest": 3}, "lowest_empty_orbital": {"eV": 1.88, "percent_on_the_guest": 2}}}}}, "structure": {"host": {"relaxed_in": "r²SCAN+rVV10", "relaxed_by": "our DFT code", "cell": {"a": 4.338, "c": 6.129}, "sites": [["Ga", "1a", 0, 0, 0], ["Al", "1c", 0.5, 0.5, 0.5], ["Sb", "2g", 0, 0.5, 0.2487]], "starting_structure": "an ordered model of a disordered alloy, made by putting other elements into a structure from the Materials Project or the Crystallography Open Database and relaxing it with the learned potential PET-OMat"}, "defect_in_r²SCAN+rVV10": {"supercell_vectors_Å": [[-4.338, -8.677, -6.129], [4.338, -8.677, 6.129], [-8.677, 4.338, 6.129]], "the_16_nearest_atoms_from_the_guest_by_charge_Å": {"0": [["Sb", 2.01, 0.0, -1.5], ["Sb", -0.02, 2.11, 1.37], ["Sb", -2.03, 0.01, -1.49], ["Sb", -0.02, -2.12, 1.36], ["Al", 2.13, 2.17, 2.96], ["Al", 2.12, -2.17, 2.96], ["Al", -2.16, -2.17, 2.96], ["Al", -2.16, 2.17, 2.97], ["Ga", 4.27, -0.01, -0.09], ["Ga", -4.3, 0.0, -0.08], ["Al", 2.15, -2.14, -3.11], ["Ga", -0.01, 4.34, -0.07], ["Al", 2.15, 2.14, -3.11], ["Al", -2.16, -2.13, -3.11], ["Ga", -0.02, -4.35, -0.08], ["Al", -2.16, 2.14, -3.11]], "-1": [["Sb", 2.13, 0.0, -1.29], ["Sb", -2.13, 0.01, -1.29], ["Sb", 0.0, 2.01, 1.52], ["Sb", 0.0, -2.02, 1.51], ["Al", 2.18, 2.12, -2.9], ["Al", 2.18, -2.12, -2.91], ["Al", -2.18, -2.12, -2.91], ["Al", -2.18, 2.13, -2.92], ["Ga", -0.02, 4.29, 0.14], ["Ga", 0.01, -4.29, 0.13], ["Al", -2.12, -2.16, 3.12], ["Al", -2.13, 2.16, 3.11], ["Al", 2.13, -2.17, 3.12], ["Al", 2.12, 2.17, 3.12], ["Ga", -4.38, 0.01, 0.07], ["Ga", 4.39, 0.0, 0.06]], "-2": [["Sb", -2.04, 0.01, -1.38], ["Sb", 2.04, 0.01, -1.39], ["Sb", 0.0, -1.97, 1.52], ["Sb", 0.0, 1.97, 1.51], ["Ga", -0.01, -4.22, 0.11], ["Ga", -0.02, 4.23, 0.1], ["Al", -2.19, -2.1, -2.98], ["Al", 2.19, -2.1, -2.99], ["Al", 2.18, 2.11, -2.99], ["Al", -2.2, 2.11, -2.99], ["Ga", 4.29, 0.01, -0.01], ["Ga", -4.29, 0.0, -0.02], ["Al", -2.12, -2.16, 3.1], ["Al", -2.12, 2.19, 3.09], ["Al", 2.11, -2.18, 3.1], ["Al", 2.11, 2.2, 3.1]]}}}, "notes": {"on all the methods": ["Charges from +1 to −3 were calculated, in a supercell of 48 atoms whose images lie 11.5 Å apart. There, at one mean-value k-point, away from Γ, VASP relaxed 40 defect structures with PBEsol, and then, with r²SCAN+rVV10, the best at each charge that the defect held. A relaxation stops, often at its first step in the second functional, once it is predicted to gain under 4 meV more in the first or 8 meV in the second (16 after its first step), and that gain is counted. One that runs out of steps may have up to 50 meV left. The size correction (after Kumagai and Oba) uses a static permittivity of 13.6. Of the structures in PBEsol, 16 began from random distortions, at charges of +1, 0, −1 and −2. Where PBEsol left other forms near the best there, the lowest few were relaxed in r²SCAN+rVV10 too. That stage found no clearly lower state that is counted.", "Only the nearest neighbours are listed, so longer bonds may be left out.", "Every value leaves out spin–orbit coupling, which in r²SCAN+rVV10 narrows the host's gap by 0.21 eV (28%).", "The host was relaxed with its symmetry kept. On a coarser k-mesh that both codes took, VASP's gap with the supercell's PAW files differs from our DFT code's in HSE06 by +0.032 eV (+2.9%), and in DD-RSH-CAM by +0.132 eV (+11.2%). The conduction-band bottom is set by our DFT code's gap, so depths below it from VASP's cells would change by as much against VASP's own.", "DD-RSH-CAM's share of exact exchange comes from the electronic permittivity in r²SCAN, and wasn't made self-consistent. Fitted to the screening in the random-phase approximation on r²SCAN's bands, its inverse range is 1.15 Å⁻¹.", "The search can still miss a lower structure. In 91 settled defects of a random sample, twelve further random starting structures at each charge that they held lowered the least energy at some Fermi level by over 0.1 eV in 11, in r²SCAN's first supercell. The median of those falls was 0.4 eV (17% of the gap), and the largest 1.9 eV. Counting unstable charges too, 27 of 424 states fell by over 0.1 eV. This record's values include no such further random structures.", "To scale any error here, 0.1 eV is 9.1% of this crystal's gap in HSE06. The tests and other runs of ours that the methods' notes cite mostly used earlier builds of the programs."], "on r²SCAN+rVV10": ["Aligned by the mean electrostatic potential, HSE06's valence-band top lies 0.23 eV below r²SCAN+rVV10's, and its conduction-band bottom 0.13 eV above r²SCAN+rVV10's, whose gap is 0.73 eV with the supercell's settings. Unless it is said below, a deep level stays put while those edges move, so its depth changes by that edge's shift.", "With r²SCAN+rVV10, VASP also relaxed the states that are stable or nearly so in a larger supercell, of 96 atoms whose images lie 15.0 Å apart, and corrected them likewise. That changed their energies by +0.16 eV at +1, +0.07 eV at 0, +0.08 eV at −1 and +0.04 eV at −2. In that cell they and the perfect crystal were last relaxed with four k-points in place of one, which by itself changed their energies by up to 0.06 eV, except that a state with a trapped or a widely spread carrier kept one, and takes that change from a state without it. The results include those changes, while the structures and the relaxation that follows a capture are the first cell's. Any other charge takes the change of the nearest one that was repeated. Counting from the valence-band top, the first cell alone gave (0/−1) at 0.40 eV; (−1/−2) at 1.05 eV.", "Where one more hole or electron leaves the structure and the other spins much as they were, the number of such carriers that are taken to move with their band edge grows by at most one, and beyond the stable charges it doesn't fall. ", "No positive state was found to be stable in the gap (though the crossing (+1/0) lies only 0.10 eV inside the valence band).", "At a charge of −1, with two unpaired electrons and 69% of the atoms' spin on one Ni, it has 4 Sb at 2.49 to 2.52 Å, where Ga had 4 Sb at 2.65 Å. At a charge of −2, with one unpaired electron and 76% of the atoms' spin on one Ni, it has 4 Sb at 2.48 Å, where Ga had 4 Sb at 2.65 Å. At a charge of 0, with three unpaired electrons and 55% of the atoms' spin on one Ni, it has 4 Sb at 2.52 Å, where Ga had 4 Sb at 2.65 Å.", "These energies put the crystal 4 meV per atom above its competing phases of other formulas, which is within the functional's error, so it is taken as level with them, which narrows the chemical potentials' range or fixes them.", "At a charge of 0 the defect can capture an electron from the conduction-band bottom, which frees 0.68 eV. The atoms then move, by 3.0 amu^½ Å in mass-weighted distance, and give 0.14 eV to phonons, so the emission peaks at 0.55 eV. By the forces that set off that motion, the phonons' mean energy is 18 meV, and so the Huang–Rhys factor is 7.5. That makes the band 0.12 eV wide at half its height in the cold, and 0.20 eV at 300 K. The two states' parabolas cross 0.55 eV up, which is the classical barrier to capture without light. Any error in HSE06's gap passes into these energies. Stiff modes rule the phonons' mean energy, so the Huang–Rhys factor is a lower bound. This isn't the light of a transition within Ni's own d or f shells, which wasn't calculated. In our tests of an earlier version of this method in GaN, emission peaks were 0.15 to 0.9 eV too low, or 4 to 26% of its gap. This capture's relaxation rests on one k-point in the first supercell, and has no usable check on more. ", "Where Ni has a partly filled d or f shell, its levels are less sure, since r²SCAN misplaces such a shell. That near the conduction-band bottom, and at so high a charge, (−1/−2) may not lie in the gap at all, given the error of the correction for the cell's size.", "At a charge of +1 and −3, where it isn't stable, the last carriers may be the band's own, which only so small a cell holds near the defect. The level (−1/−2) lies inside r²SCAN's own conduction band, and would leave the gap if it moved with that edge to HSE06's.", "The chemical potentials rest on energies at 0 K in r²SCAN+rVV10, by our DFT code, of the elements, the host and any competing phases, each relaxed within its symmetry and searched for lower magnetic states in small cells. Those phases were picked from lists of known and predicted crystals by earlier calculations and learned potentials' estimates, so one may have been missed. Unmeasured cells that seem to be only the host with a little of the guest weren't counted."], "on HSE06": ["Our DFT code then relaxed the perfect cell and eight of the defect's structures in HSE06, on the same lattice but without dispersion forces. The perfect cell's atoms moved by up to 0.01 Å, which gained 0.00 eV, and the defect's structures were given the same moves beforehand. The valence-band top and the gap of 1.09 eV are HSE06's by our DFT code for the crystal's own cell, whose atoms were relaxed likewise, but on a k-mesh and with its symmetry kept. That hardly changed the gap.", "A carrier is widely spread in the hybrid. In so small a cell such a hole's exchange with itself and the size correction tend to make its level too deep, and it may really be shallow.", "At each structure's end our DFT code searched for a lower electronic state, with the net spin free. The atoms were held in that search, so it can miss a state that is lower only once they have moved. For the states that count it found none more than 0.03 eV lower.", "With r²SCAN+rVV10, VASP also relaxed the states that are stable or nearly so in a larger supercell, of 96 atoms whose images lie 15.0 Å apart, and corrected them likewise. That changed their energies by +0.16 eV at +1, +0.07 eV at 0, +0.08 eV at −1 and +0.04 eV at −2. In that cell they and the perfect crystal were last relaxed with four k-points in place of one, which by itself changed their energies by up to 0.06 eV, except that a state with a trapped or a widely spread carrier kept one, and takes that change from a state without it. HSE06 wasn't run in that cell, and its energies at those charges are given the same changes. Any other charge takes the change of the nearest one that was repeated.", "As the Fermi level rises through the gap, the defect's charge goes from 0 to −1, then −2. (0/−1) lies 0.20 eV above the valence-band top and 0.90 eV below the conduction-band bottom. (−1/−2) lies 0.89 eV above the valence-band top and 0.20 eV below the conduction-band bottom. No positive state was found to be stable in the gap (though the crossing (+1/0) lies only 0.14 eV inside the valence band).", "Counting from the valence-band top, the study from r²SCAN+rVV10's energies, in the same gap, has (0/−1) at 0.41 eV; (−1/−2) at 1.01 eV.", "At a charge of −1, with two unpaired electrons and 70% of the atoms' spin on one Ni, it has 4 Sb at 2.58 Å, where Ga had 4 Sb at 2.65 Å. At a charge of 0, with one unpaired electron and 74% of the atoms' spin on one Ni, it has 4 Sb at 2.55 to 2.59 Å, where Ga had 4 Sb at 2.65 Å. At a charge of −2, with one unpaired electron and 90% of the atoms' spin on one Ni, it has 4 Sb at 2.53 to 2.56 Å, where Ga had 4 Sb at 2.65 Å.", "The defect's own relaxation in HSE06 gained 0.07 eV at +1, 0.09 eV at 0, 0.07 eV at −1, 0.08 eV at −2 and 0.01 eV at −3. At a charge of 0 a carrier has a wide orbital, which in so small a cell gains up to 0.09 eV too much by exchange with itself, so it may be bound that much less.", "At a charge of −2 the defect can capture a hole from the valence-band top, which frees 0.89 eV. The atoms then move, by 2.4 amu^½ Å in mass-weighted distance, and give 0.09 eV to phonons, so the emission peaks at 0.80 eV. By the forces that set off that motion, the phonons' mean energy is 22 meV, and so the Huang–Rhys factor is 4.0. That makes the band 0.11 eV wide at half its height in the cold, and 0.17 eV at 300 K. The two states' parabolas cross 1.8 eV up, which is the classical barrier to capture without light. Any error in HSE06's gap passes into these energies. Stiff modes rule the phonons' mean energy, so the Huang–Rhys factor is a lower bound. This isn't the light of a transition within Ni's own d or f shells, which wasn't calculated. This hybrid's light, as it's calculated here, wasn't checked against measurement.", "Where Ni has a partly filled d or f shell, its levels are less sure, since its starting structures and spins come from semilocal functionals, and a hybrid too can misplace such a shell. That near the conduction-band bottom, and at so high a charge, (−1/−2) may not lie in the gap at all, given the error of the correction for the cell's size."], "on DD-RSH-CAM": ["Our DFT code then relaxed the perfect cell and eight of the defect's structures in DD-RSH-CAM, on the same lattice but without dispersion forces. The perfect cell's atoms moved by up to 0.02 Å, which gained 0.02 eV, and the defect's structures were given the same moves beforehand. The valence-band top and the gap of 1.16 eV are DD-RSH-CAM's by our DFT code for the crystal's own cell, whose atoms were relaxed likewise, but on a k-mesh and with its symmetry kept. That narrowed the gap by 0.01 eV. DD-RSH-CAM's share of exact exchange falls from 100% at short range to 8% at long range, which is the inverse of the crystal's electronic permittivity, and is half way between at 0.4 Å.", "At each structure's end our DFT code searched for a lower electronic state, with the net spin free. The atoms were held in that search, so it can miss a state that is lower only once they have moved. At a charge of +1 it found a state 1.91 eV lower, with a net moment of 2.0 μB, which isn't counted, since a carrier is in a band or a wide orbital there, which gains too much by exchange with itself in so small a cell. At a charge of −3 that search didn't finish.", "With r²SCAN+rVV10, VASP also relaxed the states that are stable or nearly so in a larger supercell, of 96 atoms whose images lie 15.0 Å apart, and corrected them likewise. That changed their energies by +0.16 eV at +1, +0.07 eV at 0, +0.08 eV at −1 and +0.04 eV at −2. In that cell they and the perfect crystal were last relaxed with four k-points in place of one, which by itself changed their energies by up to 0.06 eV, except that a state with a trapped or a widely spread carrier kept one, and takes that change from a state without it. DD-RSH-CAM wasn't run in that cell, and its energies at those charges are given the same changes. Any other charge takes the change of the nearest one that was repeated.", "As the Fermi level rises through the gap, the defect's charge goes from 0 to −1. (0/−1) isn't settled: at a charge of 0, a further hole may well be held like the one before it, but this method can't show by how much. It isn't known whether the defect can turn positive.", "Counting from the valence-band top, the study from r²SCAN+rVV10's energies, in HSE06's gap of 1.1 eV, has (0/−1) at 0.41 eV; (−1/−2) at 1.01 eV. That puts (0/−1) 0.68 eV and (−1/−2) 0.08 eV below HSE06's conduction-band bottom.", "At a charge of −1, with two unpaired electrons and 94% of the atoms' spin on one Ni, it has 4 Sb at 2.65 Å, where Ga had 4 Sb at 2.66 Å.", "In DD-RSH-CAM some of the charge is in a band at a charge of 0, so that state is left out.", "The defect's own relaxation in DD-RSH-CAM gained 0.22 eV at +1, 0.33 eV at −1, 0.15 eV at −2 and 0.01 eV at −3.", "Where Ni has a partly filled d or f shell, its levels are less sure, since its starting structures and spins come from semilocal functionals, and a hybrid too can misplace such a shell.", "These further numbers aren't settled. A state at a charge of 0 isn't counted, since some of the charge is in a band. If it is counted, then by DD-RSH-CAM's own states, at +1, 0, −1, −2 and −3, (0/−1) lies 0.20 eV above the valence-band top. The energy of so spread a hole depends on the cell. At its one k-point, the perfect crystal's highest filled level lies 0.19 eV below the valence-band top, and the hole gains up to 0.14 eV by exchange with itself."]}, "run_times": ["HSE06 single point, with a search for lower states, in our DFT code, 2 runs (48 atoms): 156 to 573 s each on 8 vCPUs (AMD EPYC).", "HSE06 relaxation, with a search for lower states, in our DFT code, 9 runs (48 atoms): 361 to 1,867 s each on 8 vCPUs (AMD EPYC, Intel Xeon).", "HSE06 band edges of the host in our DFT code, 2 runs (4 atoms): 12 to 14 s each on 16 vCPUs (Intel Xeon).", "HSE06 relaxation of the host's own cell in our DFT code (4 atoms): 20 s on 8 vCPUs (Intel Xeon).", "DD-RSH-CAM single point, with a search for lower states, in our DFT code (48 atoms): 342 s on 8 vCPUs (Intel Xeon).", "DD-RSH-CAM relaxation, with a search for lower states, in our DFT code, 9 runs (48 atoms): 171 to 11,452 s each on 8 vCPUs (AMD EPYC, Intel Xeon).", "DD-RSH-CAM band edges of the host in our DFT code, 2 runs (4 atoms): 16 to 21 s each on 16 vCPUs (Intel Xeon).", "DD-RSH-CAM relaxation of the host's own cell in our DFT code (4 atoms): 11 s on 8 vCPUs (AMD EPYC).", "HSE06 single point of a reference in our DFT code, 2 runs (1 to 4 atoms): 24 to 94 s each on 8 vCPUs (AMD EPYC).", "r²SCAN+rVV10 single point, with a search for lower states, in our DFT code, 4 runs (48 atoms): 53 to 412 s each on 8 vCPUs (AMD EPYC, Intel Xeon).", "r²SCAN+rVV10 single point of a reference in our DFT code, 2 runs (1 to 4 atoms): 5 to 15 s each on 8 vCPUs (AMD EPYC, Intel Xeon)."]}